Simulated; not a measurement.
{"reaction": "In(guan) → In + guan", "what": "Loss of guan from (N,N'-diisopropyl-2-dimethylamidoguanidinato)indium as a radical, in the gas", "ligands": {"guan": "N,N'-diisopropyl-2-dimethylamidoguanidinato"}, "about": "Each species is calculated as one uncharged molecule in vacuum, in its lowest form found, whatever its form in a real solid, liquid or vapour. Molecules are chosen to fill series, and some have never been made.", "series": ["Loss of guan from M(guan) as a radical, in the gas", "Loss of X from InX as a radical, in the gas"], "method": {"program": "The DFT code, in Gaussian basis sets, with all electrons and scalar relativity (X2C).", "structures": "Shapes, conformers and spins were searched with the learned potential OrbMol-v2. The lowest few of each spin were then relaxed in PBE0-D3(BJ), which also gave the harmonic vibrations. That used x2c-TZVPPall on C and H, and the energies' basis on other atoms.", "energies": "Single points on those structures, each with a search for lower electronic states, in x2c-TZVPPall (quadruple zeta from K on) with added diffuse functions, and with no counterpoise correction. Open shells are unrestricted, and so is a singlet where that lowers it. Each species has the spin that is lowest in ωB97M-V, which is the main method. ωB97M(2) is a double hybrid.", "CCSD(T)": "On restricted Hartree–Fock orbitals, in x2c-TZVPPall, plus MP2's change on going to x2c-QZVPPall with added diffuse functions. Hf to Hg instead have cc-pwCVTZ-PP and cc-pwCVQZ-PP, with core potentials. The valence is correlated, with any shells just under it, and the rest is frozen. It isn't extrapolated to a complete basis. Where CCSD(T)'s reference wasn't Hartree–Fock's lowest determinant, both runs of MP2 kept that reference, by maximum overlap. ", "thermal_terms": "An ideal gas at 1 bar, of rigid rotors with PBE0-D3(BJ)'s unscaled harmonic vibrations. The entropy of modes under about 100 cm⁻¹ is damped by Grimme's formula. Only one conformer counts, so entropies and free energies of floppy molecules are rough. All the methods share these terms, and the spin–orbit shift.", "charges_and_bond_orders": "Intrinsic charges and spin populations come from the DFT code's own form of intrinsic atomic orbitals, and bond orders are Wiberg–Mayer indices in similar orbitals.", "spin_orbit_coupling": "Only degenerate radicals' first-order lowering is counted, from their PBE0 orbitals, or for a free atom from the DFT code's built-in PBE atom."}, "check_against_measurements": "This reaction counts as unchecked, as the check had too few cases like it. On 36 measured main-group bond enthalpies (nearly all to H, halogens or alkyls, and none of them to Ga or In), ωB97M-V is off by a mean of 10 kJ/mol (3.1%), and passes the marks that were set beforehand.", "check_of_the_search": "Of 139 random reactions that were searched again, with 2.5 times the effort and other random starts, 0 of 263 species and 2 of 32 saddles came out over 4 kJ/mol lower. The largest fall in a barrier was 41 kJ/mol (13%). The reaction enthalpies moved by a mean of 0.1 kJ/mol (0.04%). That leaves out 1 whose repeat hadn't ended.", "doubts": ["In has a degenerate ground state, whose spin–orbit lowering (about 19 kJ/mol to first order) is treated only roughly, and may be missed in part or wholly. Every method shares that error.", "Some of these results are doubtful; see the notes after them."], "products_less_reactants": {"enthalpy_at_298_K_kJ_per_mol": {"ωB97M-V": 316.3, "PBE0-D3(BJ)": 306.7, "r²SCAN-D4": 305.7, "ωB97M(2)": 324.9, "CCSD(T)": 320.9}, "agreement": "The 5 values agree on its sign. They span 19 kJ/mol, or 6% of ωB97M-V's.", "its_parts_kJ_per_mol": {"ωB97M-V electronic energy": 339.6, "spin–orbit shift": -18.9, "PBE0-D3(BJ) zero-point energy": -6.1, "heating to 298 K": 1.7}, "PBE0-D3(BJ)_entropy_at_298_K_J_per_mol_K": 139, "ωB97M-V_Gibbs_energy_at_1_bar_kJ_per_mol": {"298 K": 275, "500 K": 246, "700 K": 217}, "D3(BJ)_dispersion's_part_of_PBE0's_value_kJ_per_mol": 17.3}, "the_broken_bond_in_PBE0-D3(BJ)": {"ligand": "guan", "binds": "by 2 of its 2 possible donor atoms", "distances_Å": {"In–N": [2.314, 2.315]}, "sum_of_those_bonds'_orders": 0.97, "ligand's_intrinsic_charge_e": -0.34, "ligand's_Bader_charge_e": -0.63, "electronic_energy_to_part_the_unrelaxed_fragments_kJ_per_mol": 396, "their_relaxation_afterwards_kJ_per_mol": {"the rest": 0, "the ligand": -68}}, "ceilings_on_the_rate": {"method": "A rough ceiling, as no path was searched: the equilibrium constant, times the rate at which the two products would rejoin if every collision of hard spheres 5 Å across did so, and at most kT/h. A barrier to rejoining, a change of spin or the need to line up makes the real rate lower, perhaps by powers of ten. It's the forward rate alone, in the high-pressure limit, so a small molecule at a reactor's pressure can be far slower, and a surface far faster. The rates aren't checked against measurements, and an error of 10 kJ/mol changes one 8-fold at 300 °C. The methods share their entropies, whose error can be tenfold too, and isn't in the spread.", "200 °C": {"log10_of_the_rate_per_s": {"ωB97M-V": -17.9, "PBE0-D3(BJ)": -16.9, "r²SCAN-D4": -16.8, "ωB97M(2)": -18.9, "CCSD(T)": -18.4}, "spread_across_methods_in_powers_of_ten": 2.1, "in_ωB97M-V": {"set_by": "the products' parting", "ΔH_kJ_per_mol": 316, "log10_of_the_prefactor_of_exp(−ΔH/RT)_per_s": 17.0}}, "300 °C": {"log10_of_the_rate_per_s": {"ωB97M-V": -11.8, "PBE0-D3(BJ)": -11.0, "r²SCAN-D4": -10.9, "ωB97M(2)": -12.6, "CCSD(T)": -12.3}, "spread_across_methods_in_powers_of_ten": 1.8, "in_ωB97M-V": {"set_by": "the products' parting", "ΔH_kJ_per_mol": 316, "log10_of_the_prefactor_of_exp(−ΔH/RT)_per_s": 17.0}}, "400 °C": {"log10_of_the_rate_per_s": {"ωB97M-V": -7.6, "PBE0-D3(BJ)": -6.8, "r²SCAN-D4": -6.7, "ωB97M(2)": -8.2, "CCSD(T)": -7.9}, "spread_across_methods_in_powers_of_ten": 1.5, "in_ωB97M-V": {"set_by": "the products' parting", "ΔH_kJ_per_mol": 316, "log10_of_the_prefactor_of_exp(−ΔH/RT)_per_s": 17.0}}}, "species": [{"species": "In(guan)", "name": "(N,N'-diisopropyl-2-dimethylamidoguanidinato)indium", "formula": "C9H20InN3", "spin": "singlet", "spins_tried": ["singlet", "triplet"], "starts_relaxed": {"by the learned potential": 38, "by DFT, until clearly higher": 3}, "in_PBE0-D3(BJ)": {"bonds_to_the_centre": [{"ligand": "guan", "count": 1, "binds": "by 2 of its 2 possible donor atoms", "distances_Å": {"In–N": [2.314, 2.315]}, "sum_of_those_bonds'_orders": 0.97, "ligand's_intrinsic_charge_e": -0.34}], "angles_degrees": {"N–In–N": [58]}, "centre's_charge_e": {"intrinsic": 0.34, "Bader": 0.63}, "dipole_moment_D": 3.05, "highest_filled_level_eV": -5.48, "orbital_gap_eV": 4.52, "zero_point_energy_kJ_per_mol": 758.5, "entropy_at_298_K_J_per_mol_K": 548, "strongest_harmonic_infrared_bands_[cm⁻¹,km/mol]": [[1443, 110], [1524, 458], [1567, 338], [3006, 167], [3117, 131]], "atoms_Å": "In 0.000 0.000 0.000; C -2.979 0.535 -2.035; C -1.965 -0.271 -2.828; C -2.375 -1.739 -2.888; N -0.664 -0.083 -2.216; C 0.433 -0.735 -2.606; N 0.656 -1.129 -3.907; C 1.252 -2.401 -4.218; C 0.137 -0.393 -5.026; N 1.310 -0.977 -1.638; C 2.737 -1.066 -1.863; C 3.310 -2.266 -1.126; C 3.415 0.220 -1.403; H -3.046 0.164 -1.008; H -3.972 0.465 -2.483; H -2.689 1.586 -1.995; H -1.983 0.121 -3.853; H -1.669 -2.327 -3.476; H -2.408 -2.161 -1.880; H -3.365 -1.851 -3.336; H 0.558 -3.004 -4.815; H 1.466 -2.940 -3.299; H 2.180 -2.294 -4.790; H 0.902 -0.343 -5.808; H -0.100 0.624 -4.719; H -0.759 -0.852 -5.462; H 2.949 -1.178 -2.932; H 3.108 -2.178 -0.056; H 2.855 -3.196 -1.472; H 4.391 -2.337 -1.264; H 4.495 0.180 -1.563; H 3.018 1.081 -1.945; H 3.239 0.380 -0.335"}}, {"species": "In", "name": "indium atom", "formula": "In", "spin": "doublet", "⟨S²⟩_in_ωB97M-V": 0.753, "spins_tried": ["doublet", "quartet"], "in_PBE0-D3(BJ)": {"centre's_intrinsic_spin_population": 1.0, "dipole_moment_D": 0.0, "highest_filled_level_eV": -3.6, "orbital_gap_eV": 1.68, "zero_point_energy_kJ_per_mol": 0.0, "entropy_at_298_K_J_per_mol_K": 174, "atoms_Å": "In 0.000 0.000 0.000"}}, {"species": "guan", "name": "the neutral radical of the N,N'-diisopropyl-2-dimethylamidoguanidinato ligand", "formula": "C9H20N3", "smiles": "CC(C)[N]C(=NC(C)C)N(C)C", "spin": "doublet", "⟨S²⟩_in_ωB97M-V": 0.786}], "notes_on_the_results": {"doubts": ["The DFT code warned of guan in CCSD(T) (reference not lowest), so that method's value is less sure."]}, "run_times": ["search over shapes, conformers and spins, with the learned potential OrbMol-v2, 2 runs (32 to 33 atoms): 256 to 319 s each on 4 vCPUs (AMD EPYC).", "PBE0-D3(BJ) relaxations and vibrations, in the DFT code, 2 runs (32 to 33 atoms): 231 to 455 s each on 16 vCPUs (AMD EPYC).", "single points in four functionals, with PBE0's charges and bond orders, in the DFT code, 2 runs (32 to 33 atoms): 90 to 209 s each on 16 vCPUs (AMD EPYC).", "PBE0-D3(BJ) relaxations and vibrations, in the DFT code (1 atoms): 20 s on 4 vCPUs (AMD EPYC).", "single points in four functionals, with PBE0's charges and bond orders, in the DFT code (1 atoms): 30 s on 4 vCPUs (AMD EPYC).", "PBE0 single points without and with spin–orbit coupling, in the DFT code (33 atoms): 28 s on 16 vCPUs (AMD EPYC).", "CCSD(T) in a triple-zeta basis, and MP2 in a quadruple-zeta one, in the DFT code, 2 runs (32 to 33 atoms): 88 to 435 s each on one H200.", "PBE0 single points without and with spin–orbit coupling, in the DFT code (1 atoms): 10 s on 4 vCPUs (AMD EPYC).", "CCSD(T) in a triple-zeta basis, and MP2 in a quadruple-zeta one, in the DFT code (1 atoms): 14 s on 4 vCPUs (AMD EPYC).", "PBE0 single points without and with spin–orbit coupling, in the DFT code (32 atoms): 229 s on 8 vCPUs (AMD EPYC).", "CCSD(T) in a triple-zeta basis, and MP2 in a quadruple-zeta one, in the DFT code (32 atoms): 495 s on one H100.", "PBE0-D3(BJ) single points of the two unrelaxed fragments, in the DFT code (32 atoms): 26 s on 8 vCPUs (AMD EPYC)."]}